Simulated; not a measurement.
{"title": "The residual resistivity of RuAl (CsCl type) with B between the sites, 6.1 for each 100 of all its sites", "composition, at.%": {"Ru": 47.1, "Al": 47.1, "B": 5.8}, "the perfect crystal": "RuAl (CsCl type), Pm-3m (221)", "series": ["The residual resistivity of RuAl (CsCl type) with B between the sites", "The residual resistivity of RuAl (CsCl type) with defects, about 6 for each 100 of all the crystal's sites", "The residual resistivity of conductors with B between the sites, about 6 for each 100 of all the crystal's sites"], "method": "The Kubo–Greenwood formula, summed by our own script on the levels and velocities of plane-wave PAW DFT in VASP 6.6.1, in r²SCAN, PBEsol and LDA, all on structures that PBEsol relaxed at 520 eV on 2×2×2 k-points. Each method has one self-consistent run on each cell, on 8 other inequivalent k-points, at 400 eV, with a Gaussian smearing of 0.1 eV and the PBE PAW datasets B, Al and Ru. The runs have no spin, and no moments were tried. A periodic cell conducts perfectly by itself, so each one's conductivity, as a mean over directions, was summed with an added scattering rate η of 0.1 to 0.5 eV (a Lorentzian's half width), and fitted to 1/(ρ + aη) + cη. The result is the cells' mean ρ, and the extrapolation is our own. The atoms are at rest, so it leaves out phonons, as well as grain boundaries, surfaces, spin–orbit coupling and localisation beyond the cell.", "structures found by": "Three supercells of different shapes each had 106 Ru and 106 Al sites. In each, 13 B atoms were put at random, but at least 2.45 Å apart, on images of one place. That place is the lowest that the learned potential PET-MAD found for a lone one, by relaxing it from 4 holes and points between neighbours. Each cell was shaken and relaxed on PET-MAD, and PBEsol then relaxed its atoms and its cell. The disorder is frozen in, and wasn't annealed. We didn't calculate whether the crystal would hold so much, or would hold it in this form, so a real film may instead have other defects, clusters or a second phase.", "our tests": "We compared about 680 of our results with about 3 defects for each 100 sites, in PBEsol, with the dilute limit by another method and program, which they needn't match exactly. In hosts with ample carriers, about 530 defects with no spin gave a median of 0.99 times that limit, with four fifths between 0.78 and 1.22 times, and all between 0.3 and 2.5. Another 70 weak scatterers, whose limit is under 5 µΩ·cm, gave 0.8 to 2.3 times, and 34 that were run with spin 0.2 to 1.9. In semimetals and other hosts with few carriers, 46 gave 0.1 to 3.3 times. That leaves out the cases that we call unresolved and ten whose guests lay in another place, and no larger amount was compared. The functionals share these errors, so their spread is no bound on them.", "lab check": "This method narrowly passed its lab check on crystals. r²SCAN (or PBEsol, for three with moments) was off by a factor of 1.32 on average, where our limit for passing is 1.35, against the measured residual resistivities of 21 crystals with 2 to 26% of vacancies or solutes. It gave 0.6 to 1.3 times the measured value, but 3.5 times for one nitride whose perfect crystal is unstable. It put in the right order all ten pairs that differ only in amount, and whose measured values differ by over 20%. None had interstitials or exchanged atoms, and none was of NiAl, TiN, Ru, Mo, Rh or Ir.", "results": {"r²SCAN": {"the residual resistivity, in µΩ·cm": 19.1, "the same from each cell alone, µΩ·cm": [18.1, 20.7, 18.4], "the same from η of 0.2 to 0.6 eV, µΩ·cm": 20.3, "the same for the perfect crystal, which should give zero, µΩ·cm": 0.2, "states at the Fermi level, per eV and atom": 0.57, "the perfect crystal's states there": 0.78}, "PBEsol": {"the residual resistivity, in µΩ·cm": 18.8, "the same from each cell alone, µΩ·cm": [17.9, 20.8, 17.7], "the same from η of 0.2 to 0.6 eV, µΩ·cm": 20.2, "the same for the perfect crystal, which should give zero, µΩ·cm": 0.2, "states at the Fermi level, per eV and atom": 0.61, "the perfect crystal's states there": 0.81}, "LDA": {"the residual resistivity, in µΩ·cm": 18.8, "the same from each cell alone, µΩ·cm": [17.9, 20.8, 17.7], "the same from η of 0.2 to 0.6 eV, µΩ·cm": 20.2, "the same for the perfect crystal, which should give zero, µΩ·cm": 0.2, "states at the Fermi level, per eV and atom": 0.61, "the perfect crystal's states there": 0.81}}, "the methods' range, as % of their mean": 2, "the resistivity over the number of defects for each 100 of all the sites, µΩ·cm": {"r²SCAN": 3.1, "PBEsol": 3.1, "LDA": 3.1}, "the relaxed cells, in PBEsol": {"density, g/cm³": 7.78, "the perfect crystal's density, g/cm³": 8.06, "swelling over the perfect crystal with as many sites, % by volume (unsure by 0.5 points or more)": 4.7, "a guest's mean number of host atoms within 1.25 times its distance from the second nearest": {"Al": 2.0, "Ru": 4.0}, "the largest principal strain of any cell against the perfect crystal, at equal volumes, % (unsure by up to 2 points)": 1.5, "rms move of the atoms from their sites, Å": 0.2, "shortest and typical distance from an atom of the first element to the nearest of the second, Å": {"B–B": [3.01, 3.65], "B–Al": [1.96, 2.0], "B–Ru": [1.98, 2.04], "Al–Al": [2.42, 2.92], "Al–Ru": [2.38, 2.55], "Ru–Ru": [2.83, 2.9]}}, "the first cell": {"vectors, Å": [[0.011, -11.991, 6.148], [3.002, -5.99, -12.281], [15.004, 2.984, 3.074]], "atoms, Å": [["B", 7.54, -7.46, -6.13], ["B", 1.56, -7.54, 3.08], ["B", 1.46, -4.43, -0.04], ["B", 4.53, -4.52, -3.12], ["B", 7.56, -10.47, -6.18], ["B", 16.5, -7.48, 0.0], ["B", 10.59, -13.54, -3.07], ["B", 13.49, -9.01, 4.66], ["B", 7.43, -10.49, 0.15], ["B", 3.02, -7.51, -4.66], ["B", 13.44, -1.52, -3.09], ["B", 4.52, -9.03, 1.58], ["B", 14.98, -7.52, -4.66], ["Al", 4.61, -10.47, -7.65], ["Al", 4.49, -16.46, -4.63], ["Al", 4.51, -13.52, -4.54], ["Al", 4.49, -13.54, -1.55], ["Al", 4.56, -10.49, -4.55], ["Al", 4.49, -10.56, -1.5], ["Al", 4.52, -11.02, 1.61], ["Al", 4.48, -10.57, 4.61], ["Al", 4.53, -7.42, -7.78], ["Al", 5.02, -7.46, -4.6], ["Al", 4.52, -7.48, -1.49], ["Al", 4.51, -7.03, 1.5], ["Al", 4.52, -7.48, 4.64], ["Al", 4.48, -4.46, -7.8], ["Al", 4.5, -4.5, -5.13], ["Al", 4.61, -4.4, -1.12], ["Al", 4.55, -4.39, 1.51], ["Al", 7.57, -10.42, -8.16], ["Al", 4.54, -13.63, 1.5], ["Al", 4.47, -1.53, -1.49], ["Al", 4.51, -1.43, 1.47], ["Al", 7.54, -16.48, -4.63], ["Al", 7.54, -13.5, -4.61], ["Al", 7.55, -13.52, -1.55], ["Al", 7.52, -10.49, -4.21], ["Al", 7.55, -10.59, -1.8], ["Al", 7.55, -10.55, 2.13], ["Al", 7.54, -10.52, 4.71], ["Al", 7.57, -7.41, -8.15], ["Al", 7.62, -7.51, -4.09], ["Al", 7.56, -7.51, -1.42], ["Al", 7.56, -7.51, 1.6], ["Al", 7.54, -7.49, 4.56], ["Al", 10.53, -13.49, -5.07], ["Al", 7.55, -4.47, -7.76], ["Al", 7.5, -4.52, -4.56], ["Al", 7.56, -4.45, -1.46], ["Al", 7.57, -4.51, 1.55], ["Al", 7.52, -4.49, 4.54], ["Al", 7.51, -13.54, 1.6], ["Al", 7.56, -1.53, -1.48], ["Al", 7.58, -1.43, 1.53], ["Al", 10.51, -7.45, -7.73], ["Al", 7.56, -10.45, 7.6], ["Al", 10.45, -13.48, -1.07], ["Al", 10.52, -10.5, -4.6], ["Al", 10.5, -10.52, -1.44], ["Al", 10.5, -10.49, 1.6], ["Al", 10.55, -10.54, 4.63], ["Al", 10.42, -7.47, -4.54], ["Al", 10.51, -7.5, -1.44], ["Al", 10.52, -7.51, 1.58], ["Al", 10.56, -7.43, 4.64], ["Al", 13.52, -13.46, -4.63], ["Al", 10.48, -4.47, -7.69], ["Al", 10.47, -4.5, -4.58], ["Al", 10.49, -4.49, -1.44], ["Al", 10.48, -4.51, 1.59], ["Al", 10.51, -4.45, 4.6], ["Al", 10.47, -1.56, -4.57], ["Al", 10.51, -1.56, -1.45], ["Al", 10.49, -1.5, 1.61], ["Al", 13.47, -7.48, -7.65], ["Al", 10.51, 1.51, 1.56], ["Al", 13.52, -13.49, -1.58], ["Al", 13.43, -10.47, -4.61], ["Al", 13.49, -10.48, -1.53], ["Al", 13.51, -10.5, 1.52], ["Al", 13.48, -10.99, 4.62], ["Al", 12.99, -7.51, -4.59], ["Al", 13.43, -7.52, -1.53], ["Al", 13.47, -7.53, 1.58], ["Al", 13.49, -7.02, 4.65], ["Al", 13.49, -7.48, 7.7], ["Al", 13.5, -4.51, -7.68], ["Al", 13.42, -4.5, -4.67], ["Al", 13.37, -4.53, -1.5], ["Al", 13.47, -4.51, 1.56], ["Al", 13.5, -4.42, 4.59], ["Al", 16.54, -10.5, -4.54], ["Al", 13.53, -1.5, -5.09], ["Al", 13.44, -1.6, -1.07], ["Al", 13.46, -1.48, 1.6], ["Al", 13.51, -1.48, 4.62], ["Al", 13.49, 1.49, 1.55], ["Al", 16.5, -4.49, -7.71], ["Al", 16.49, -13.5, -1.56], ["Al", 16.51, -10.46, -1.58], ["Al", 16.48, -10.51, 1.5], ["Al", 1.49, -13.56, 1.53], ["Al", 16.98, -7.5, -4.65], ["Al", 16.47, -7.44, -2.0], ["Al", 1.5, -10.56, -1.07], ["Al", 1.52, -10.55, 1.6], ["Al", 1.52, -10.51, 4.64], ["Al", 16.47, -4.5, -4.65], ["Al", 16.03, -4.55, -1.64], ["Al", 1.51, -7.52, -1.61], ["Al", 1.49, -7.47, 1.08], ["Al", 4.56, -13.51, -7.2], ["Al", 16.48, -1.53, -4.7], ["Al", 1.45, -4.53, -4.71], ["Al", 1.53, -4.6, -2.03], ["Al", 1.47, -4.46, 1.94], ["Al", 1.47, -1.51, -1.52], ["Al", 4.48, -7.41, -10.77], ["Ru", 0.06, -6.1, 3.06], ["Ru", 14.99, -9.0, 9.18], ["Ru", 2.97, -15.01, -6.1], ["Ru", 2.98, -14.96, -3.1], ["Ru", 3.08, -11.97, -6.08], ["Ru", 2.94, -11.89, -3.05], ["Ru", 3.01, -12.12, 0.02], ["Ru", 2.94, -12.1, 3.12], ["Ru", 3.0, -8.89, -9.21], ["Ru", 3.17, -8.91, -6.13], ["Ru", 2.98, -8.96, -3.16], ["Ru", 3.12, -8.99, 0.05], ["Ru", 3.03, -8.99, 3.04], ["Ru", 2.98, -5.98, -9.24], ["Ru", 2.94, -6.09, -6.17], ["Ru", 3.11, -6.06, -3.21], ["Ru", 2.95, -5.91, -0.1], ["Ru", 2.96, -6.05, 3.11], ["Ru", 2.91, -3.02, -6.24], ["Ru", 3.08, -3.08, -3.14], ["Ru", 2.92, -3.0, 0.03], ["Ru", 2.98, -0.01, -0.02], ["Ru", 6.08, -15.02, -6.1], ["Ru", 6.05, -14.98, -3.1], ["Ru", 6.1, -11.89, -6.07], ["Ru", 5.97, -12.05, -3.04], ["Ru", 6.07, -12.02, -0.02], ["Ru", 6.02, -12.14, 3.2], ["Ru", 6.0, -8.92, -9.27], ["Ru", 6.13, -8.98, -6.21], ["Ru", 5.98, -8.99, -2.93], ["Ru", 5.99, -9.03, 0.11], ["Ru", 5.9, -8.98, 3.07], ["Ru", 5.98, -9.01, 6.06], ["Ru", 5.98, -5.92, -9.3], ["Ru", 6.1, -6.02, -6.3], ["Ru", 6.01, -5.92, -2.93], ["Ru", 6.1, -5.99, 0.01], ["Ru", 6.08, -6.0, 3.06], ["Ru", 6.07, -2.99, -6.22], ["Ru", 5.98, -3.06, -3.05], ["Ru", 6.08, -2.91, 0.07], ["Ru", 6.11, -2.94, 2.96], ["Ru", 6.02, 0.0, -0.01], ["Ru", 9.09, -14.94, -3.1], ["Ru", 8.98, -11.89, -6.2], ["Ru", 9.11, -12.08, -3.06], ["Ru", 8.93, -11.95, 0.14], ["Ru", 9.09, -12.07, 3.18], ["Ru", 8.97, -8.97, -6.14], ["Ru", 9.1, -9.03, -2.95], ["Ru", 8.93, -9.07, 0.09], ["Ru", 9.08, -8.97, 3.17], ["Ru", 9.1, -9.02, 6.1], ["Ru", 9.08, -5.89, -9.3], ["Ru", 8.97, -6.03, -6.14], ["Ru", 9.04, -5.94, -2.95], ["Ru", 9.02, -6.02, 0.06], ["Ru", 9.04, -6.0, 3.09], ["Ru", 8.95, -3.06, -6.08], ["Ru", 9.0, -3.02, -3.03], ["Ru", 9.02, -2.99, 0.06], ["Ru", 9.01, -2.97, 3.09], ["Ru", 9.05, 0.0, 0.02], ["Ru", 12.01, -14.96, -3.08], ["Ru", 12.04, -11.93, -6.19], ["Ru", 11.97, -12.04, -3.06], ["Ru", 11.98, -11.93, 0.03], ["Ru", 11.99, -12.09, 3.03], ["Ru", 11.9, -9.01, -6.18], ["Ru", 11.94, -9.06, -3.0], ["Ru", 11.99, -9.0, 0.06], ["Ru", 12.06, -9.03, 3.17], ["Ru", 12.06, -8.99, 6.11], ["Ru", 12.01, -5.94, -9.2], ["Ru", 11.9, -5.97, -6.18], ["Ru", 11.92, -5.96, -3.0], ["Ru", 12.0, -6.02, 0.05], ["Ru", 11.98, -5.95, 3.06], ["Ru", 11.99, -5.9, 6.21], ["Ru", 11.98, -3.07, -6.16], ["Ru", 12.01, -2.98, -3.04], ["Ru", 11.94, -3.06, 0.12], ["Ru", 12.01, -2.98, 3.12], ["Ru", 11.94, -0.02, 0.11], ["Ru", 12.0, 0.01, 3.11], ["Ru", 14.99, -14.98, -3.1], ["Ru", 14.98, -11.95, -3.08], ["Ru", 15.04, -11.93, -0.08], ["Ru", 14.97, -12.1, 2.99], ["Ru", 15.04, -8.95, -6.09], ["Ru", 14.94, -8.96, -3.17], ["Ru", 15.03, -8.96, -0.01], ["Ru", 14.93, -9.09, 3.17], ["Ru", 14.95, -9.0, 6.11], ["Ru", 14.99, -6.05, -6.1], ["Ru", 14.84, -6.03, -3.22], ["Ru", 15.01, -6.09, 0.01], ["Ru", 14.98, -5.97, 3.02], ["Ru", 15.11, -5.95, 6.22], ["Ru", 15.02, -3.06, -6.22], ["Ru", 14.89, -2.99, -3.17], ["Ru", 14.96, -3.12, 0.01], ["Ru", 15.03, -2.91, 3.01], ["Ru", 15.04, -0.02, 0.03], ["Ru", 15.02, -0.02, 3.09]]}, "run_times": ["relaxations with the learned potential PET-MAD, and not DFT, 5 runs (55 to 225 atoms): 23 to 40 s each on 4 vCPUs (AMD EPYC).", "PBEsol relaxation, in VASP, 4 runs (212 to 225 atoms): 862 to 2,582 s each on 32 vCPUs (AMD EPYC, Intel Xeon).", "r²SCAN single point with optical matrix elements, in VASP, 6 runs (212 to 225 atoms): 1,491 to 3,870 s each on 32 vCPUs (AMD EPYC, Intel Xeon).", "PBEsol single point with optical matrix elements, in VASP, 6 runs (212 to 225 atoms): 1,278 to 2,067 s each on 32 vCPUs (AMD EPYC, Intel Xeon).", "LDA single point with optical matrix elements, in VASP, 6 runs (212 to 225 atoms): 1,109 to 2,230 s each on 32 vCPUs (AMD EPYC, Intel Xeon)."]}